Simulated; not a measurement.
{"formula": "ZnFe3O(PO4)3", "space_group": "P2_1/m", "property": "electric field gradients and quadrupole couplings", "method": {"name": "r²SCAN+U (U = 2.5 eV on Fe)", "program": "dft", "known_error": "In our tests on 74 crystals, none a known magnet or with a U, 83 quadrupole couplings lay typically 10% from the measured ones, but small ones can be far off, and in four salts with nearly degenerate d orbitals Fe's Mössbauer splittings were mostly 1.6 to 3 times too large."}, "notes": ["The gradients are for atoms at rest. Vzz is the tensor's principal value of largest size. A coupling is the size of eQVzz/h, for the isotope's tabulated quadrupole moment Q (Stone, IAEA, INDC(NDS)-0833, 2021). A site's number counts its element's sites in the structure's order.", "The gradients are those of the magnetic state, whose order, uneven filling of the orbitals or slight distortion can give a site a gradient or an asymmetry that the structure's symmetry forbids. Where it makes a site's atoms differ, the largest is given. An NQR line leaves out the hyperfine field of that order, which would split it.", "The remaining notes are on the crystal's structure and ground state.", "In our tests on oxides, the gap in r²SCAN with a U missed measured ones by 0.5 eV on average, and was about as often too wide as too narrow.", "r²SCAN+U can choose the wrong magnetic order, or give one to a crystal that really has none."], "caution": "Some of these results are doubtful; see the notes after them.", "values": {"sites": {"Zn": {"Vzz_1e21_V_per_m2": -8.44, "asymmetry": 0.24, "Vzz_axis": "towards a neighbouring O", "isotope": "67Zn", "quadrupole_coupling_size_MHz": 24.9, "highest_NQR_line_MHz": 7.38}, "Fe1": {"Vzz_1e21_V_per_m2": 7.53, "asymmetry": 0.57}, "Fe2": {"Vzz_1e21_V_per_m2": 8.17, "asymmetry": 0.84}, "Fe3": {"Vzz_1e21_V_per_m2": 3.49, "asymmetry": 0.89}, "P1": {"Vzz_1e21_V_per_m2": -1.47, "asymmetry": 0.58}, "P2": {"Vzz_1e21_V_per_m2": 3.06, "asymmetry": 0.35}, "P3": {"Vzz_1e21_V_per_m2": 0.78, "asymmetry": 0.55}, "O1": {"Vzz_1e21_V_per_m2": 9.8, "asymmetry": 0.14, "isotope": "17O", "quadrupole_coupling_size_MHz": 6.07, "highest_NQR_line_MHz": 1.81}, "O2": {"Vzz_1e21_V_per_m2": -5.27, "asymmetry": 0.22, "isotope": "17O", "quadrupole_coupling_size_MHz": 3.26, "highest_NQR_line_MHz": 0.97}, "O3": {"Vzz_1e21_V_per_m2": 9.26, "asymmetry": 0.41, "isotope": "17O", "quadrupole_coupling_size_MHz": 5.73, "highest_NQR_line_MHz": 1.67}, "O4": {"Vzz_1e21_V_per_m2": 10.5, "asymmetry": 0.45, "isotope": "17O", "quadrupole_coupling_size_MHz": 6.48, "highest_NQR_line_MHz": 1.87}, "O5": {"Vzz_1e21_V_per_m2": -9.3, "asymmetry": 0.81, "isotope": "17O", "quadrupole_coupling_size_MHz": 5.75, "highest_NQR_line_MHz": 1.57}, "O6": {"Vzz_1e21_V_per_m2": 10.4, "asymmetry": 0.05, "isotope": "17O", "quadrupole_coupling_size_MHz": 6.43, "highest_NQR_line_MHz": 1.93}, "O7": {"Vzz_1e21_V_per_m2": 8.37, "asymmetry": 0.82, "isotope": "17O", "quadrupole_coupling_size_MHz": 5.18, "highest_NQR_line_MHz": 1.41}, "O8": {"Vzz_1e21_V_per_m2": 8.91, "asymmetry": 0.66, "isotope": "17O", "quadrupole_coupling_size_MHz": 5.52, "highest_NQR_line_MHz": 1.54}, "O9": {"Vzz_1e21_V_per_m2": -7.77, "asymmetry": 0.99, "isotope": "17O", "quadrupole_coupling_size_MHz": 4.81, "highest_NQR_line_MHz": 1.27}, "O10": {"Vzz_1e21_V_per_m2": 8.53, "asymmetry": 0.73, "isotope": "17O", "quadrupole_coupling_size_MHz": 5.28, "highest_NQR_line_MHz": 1.46}}}, "structure": {"cell": {"a": 7.602, "b": 6.325, "c": 9.855, "beta": 102.44}, "sites": [["Zn", "2e", 0.3729, 0.25, 0.7983], ["Fe", "2a", 0, 0, 0], ["Fe", "2e", 0.3465, 0.25, 0.2223], ["Fe", "2e", 0.7875, 0.25, 0.4149], ["P", "2e", 0.2198, 0.25, 0.5105], ["P", "2e", 0.6741, 0.25, 0.0906], ["P", "2e", 0.7361, 0.25, 0.7461], ["O", "2e", 0.0338, 0.25, 0.4133], ["O", "2e", 0.1236, 0.25, 0.1033], ["O", "2e", 0.3607, 0.25, 0.4223], ["O", "2e", 0.4905, 0.25, -0.0082], ["O", "2e", 0.6172, 0.25, 0.235], ["O", "2e", 0.7865, 0.25, 0.6051], ["O", "2e", 0.9123, 0.25, 0.8604], ["O", "4f", 0.2139, 0.5491, 0.9133], ["O", "4f", 0.247, 0.0634, 0.6153], ["O", "4f", 0.3809, 0.5608, 0.2333]], "relaxed_in": "r²SCAN+U (U = 2.5 eV on Fe)", "starting_structure": "a calculated one from the Materials Project"}, "ground_state": {"method": "r²SCAN+U", "program": "dft", "energy_above_hull_meV_per_atom": 40, "magnetic_order": "ferrimagnetic"}, "notes_on_the_results": {"notes": ["Where the asymmetry is near 1, Vzz's sign and axis say little."]}, "run_times": {"this_property": ["r²SCAN+U single point with electric field gradients (40 atoms, 96 k-points, spin-polarised): 2.1 min on 16 vCPUs (Intel Xeon)."]}}